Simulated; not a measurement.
{"formula": "AgCuGa2O4", "space_group": "P-6m2", "property": "point defect", "of": {"defect": "Ag on Cu's site"}, "method": {"name": "r²SCAN supercell at one k-point, searched from several starting structures in PBEsol, corrected for its size, and set against HSE06's band edges", "program": "VASP 6.6.1, with our DFT code for the band edges and the permittivity, and pydefect 0.10.1 for the correction"}, "notes": ["Charges from +2 to −2 were calculated, in a supercell of 96 atoms whose images lie 10.3 Å apart. There, at one mean-value k-point, away from Γ, VASP relaxed twelve defect structures with PBEsol, and then, with r²SCAN, the best at each charge that the defect held. A relaxation stops, often at its first step in the second functional, once it is predicted to gain under 4 meV more in the first or 8 meV in the second, and that gain is counted. One that runs out of steps may have up to 50 meV left. The size correction (after Kumagai and Oba) uses a static permittivity of 7.6 to 11.6 by axis.", "Where Ag has a partly filled d or f shell, its levels are less sure, since r²SCAN misplaces such a shell.", "O₂ is taken as no richer than at 1000 K and 1 bar, and all else is at 0 K.", "An electron that might trap itself beside it wasn't sought. Only the nearest neighbours are listed, so longer bonds may be left out.", "The remaining notes are on the crystal's structure and ground state.", "r²SCAN binds monovalent Cu in oxides too weakly against divalent Cu and the metal, by about 0.1 eV for each Cu atom in our test against measurement. So it makes Cu₂O unstable against CuO and Cu, though the real one is stable.", "r²SCAN puts Cu's and Ag's filled d levels too high, so such a compound's gap is typically 0.8 to 1.5 eV too narrow, and can close."], "caution": "Some of these results are doubtful; see the notes after them.", "structure": {"cell": {"a": 2.976, "c": 11.924}, "sites": [["Ag", "1a", 0, 0, 0], ["Cu", "1d", "1/3", "2/3", 0.5], ["Ga", "2i", "2/3", "1/3", 0.2605], ["O", "2g", 0, 0, 0.1763], ["O", "2h", "1/3", "2/3", 0.3449]], "relaxed_in": "r²SCAN", "starting_structure": "a calculated one from the Open Quantum Materials Database"}, "values": {"host_band_gap_eV": 1.64, "stable_charges": [0], "transition_levels": [], "formation_energy_with_fermi_level_at_valence_band_top_eV": {"0": 0.15}, "formation_energy_with_fermi_level_in_mid_gap_eV": 0.15, "growth_for_these_energies": {"favours_the_defect": "most", "chemical_potentials_from_elements_at_0_K_eV": {"Ag": 0.0, "Cu": -0.44}, "in_equilibrium_with": ["the phases into which the crystal would decompose, in its place", "elemental Ag", "O₂ gas at 1000 K and 1 bar", "solid CuO from the Materials Project"]}, "opposite_growth": {"chemical_potentials_from_elements_at_0_K_eV": {"Ag": 0.0, "Cu": -0.1}, "in_equilibrium_with": ["the phases into which the crystal would decompose, in its place", "elemental Ag", "solid CuO from the Materials Project", "solid Ga₂O₃ from the Materials Project", "solid CuGaO₂ from the Materials Project"], "adds_to_formation_energy_eV": 0.34}}, "ground_state": {"method": "r²SCAN", "program": "our DFT code", "energy_above_hull_meV_per_atom": 31, "magnetic_order": "none"}, "notes_on_the_results": {"notes": ["Aligned by the mean electrostatic potential, HSE06's valence-band top lies 0.78 eV below r²SCAN's, and its conduction-band bottom 0.23 eV above r²SCAN's, whose gap is 0.64 eV with the supercell's settings. Unless it is said below, a deep level stays put while those edges move, so its depth changes by that edge's shift.", "The defect is neutral at every Fermi level, with no level in the gap.", "At a charge of 0, it has 2 O at 2.00 Å, where Cu had 2 O at 1.85 Å.", "These energies put the crystal 31 meV per atom above its competing phases of other formulas, so it is taken as level with them, which narrows the chemical potentials' range or fixes them."], "on_the_method": {"known_error": "This sort of defect wasn't checked systematically, but donors' levels deeper than 0.1 eV were 0.4 eV from measured ones on average, and anion vacancies' 0.6 eV; formation energies were 0.5 eV off for Schottky and Frenkel pairs, nearly all in halides, and a like calculation of neutral oxygen vacancies was 0.8 eV off."}}, "run_times": {"this_property": ["Our DFT code, r²SCAN single point (8 atoms, 128 k-points): 8 s on 4 vCPUs (AMD EPYC).", "Our DFT code, HSE06 single point with band energies (8 atoms, 243 k-points, bands at 4 k-points): 70 s on 16 vCPUs (AMD EPYC).", "Our DFT code, r²SCAN single point with band energies (8 atoms, 300 k-points, bands at 4 k-points): 6 s on 4 vCPUs (AMD EPYC).", "Our DFT code, r²SCAN DFPT Γ-point phonons, permittivity and Born charges with their ground state (8 atoms, 363 k-points, further k-points of its own for the field's response): 34 s on 16 vCPUs (AMD EPYC).", "pydefect, finite-size charge corrections, 10 runs: 2 to 3 s each on 4 vCPUs (AMD EPYC), summing to 29 s.", "Its runs, timed or not, include those on the perfect crystal, and any on an element, but not those behind its hull of competing phases."]}}